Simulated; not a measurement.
{"material": "MoNi₃ on AlGaN₂(000-1)", "family": "contacts to nitride semiconductors", "design": {"semiconductor": "AlGaN2", "face": "(000-1)", "contact": "MoNi3"}, "name": "MoNi₃ on AlGaN₂(000-1)", "semiconductor": "AlGaN2", "semiconductor_face": "(000-1)", "contact": "MoNi3", "contact_structure": "relaxed from COD 1522820", "contact_space_group": "Pmmn", "spin": "none, so any magnetic order is left out", "terminating_element": null, "segregated_element": null, "method": "Periodic cells of alternating semiconductor and contact, each with two interfaces and its own orientation of the contact, which takes the strain. The learned potential PET-MAD chose each cell's endings and arrangement. Our DFT code then relaxed all but the semiconductor's middle in r²SCAN (PAW, 480 eV). A barrier joins r²SCAN's Fermi level to the bulk's HSE06 band edges through the electrostatic potential in that middle, with spin–orbit coupling in the valence edge. It is the named face's, and the interface energy is the mean of that face's and the opposite one's. The interface energy is against the bulk semiconductor and the strained contact, whose strain energy is the learned potential's, at the chemical potentials given, which are in the middle of any range that is left free, and against the pure element for any added atoms. That with no reservoir has each cell at the potentials that favour it least, of those that the two crystals allow with the difference between the two mixed elements held as given. A relaxation has settled once its forces are under 0.12 eV/Å and the next step promises under 0.03 eV, or once they are under 0.35 eV/Å and two steps have gained under 0.03 eV.", "check_against_measurements": {"summary": "This method failed its comparison with measurements on such contacts. Against published electron barriers of 13 contacts on GaN and AlN, it was 1.16 eV off (root mean square), though studies of n-type and p-type layers differ by more than that among themselves. Within one study, the difference between two contacts was 1.00 eV off, which is worse than the 0.42 eV of predicting none. AlGaN₂, BN, most compounds and interface energies are unchecked. That comparison came before the search was made to favour stoichiometric faces, and a rerun of most of its cases was still worse than predicting none. The calculated gaps of GaN and AlN are 3.15 and 5.61 eV, against a measured 3.43 (Liu et al., MRS Proceedings) and 6.02 (Physical Review B 82, 075208, 2010). So these values are this method's, and aren't known to be a real contact's.", "properties": {}}, "notes": ["across this face the ordered alloy is a stack of pure planes, and each face is tried with only three of its four endings, so which parent compound's layer the contact meets, and a surplus of up to a plane, needn't be a preference", "on this polar face the barrier is rough, as the potential's slope in the semiconductor's middle is followed in a straight line to the face", "every interface is clean and at 0 K; the search lets the outer 3 to 4 Å of each crystal mix, which for a reactive metal can take up most or all of the contact, as that may be only 11 Å thick", "the search is short and can miss the lowest arrangement, and the barriers have no image lowering or band bending", "the k-mesh is shifted to leave out the zone's centre, so states at a band's very edge aren't sampled; a negative barrier means that the Fermi level lies in the band, and its size is rough", "VASP supplied the band edges' small steps from the k-mesh to the true extrema, and the spin–orbit shift", "the two mixed elements' chemical potentials differ as the energies of formation of AlN and GaN do, or as nearly as the contact allows", "in choosing the cells, any more or less N than a stoichiometric face has was priced at whichever end of the semiconductor's range of chemical potentials favours it least", "AlGaN₂ is an ordered crystal, which stands for the alloy with equal parts", "the search could add or remove outer atoms, so the element that meets the contact needn't be the one that usually ends this face"], "electron_barrier_eV": 2.39, "hole_barrier_eV": 1.79, "hse06_band_gap_eV": 4.18, "interface_energy_J_per_m2": 2.01, "interface_energy_with_no_reservoir_J_per_m2": 2.1, "values_are": "means over the cells", "cells_without_a_result": 0, "barrier_standard_error_eV": 0.19, "barrier_standard_error_is": "from the 0.27 eV by which such a contact's cells usually scatter", "chemical_potentials_against_the_elements_eV": {"Al": -2.6, "Ga": -0.65, "N": -0.65, "Mo": -0.11, "Ni": -0.04}, "cells": [{"contact_face": "(111)", "contact_strains_percent": [3.4, -6.8], "area_angstrom2": 34.3, "formula": "Al16Ga17Mo10N33Ni33", "electron_barrier_eV": 2.42, "hole_barrier_eV": 1.76, "interface_energy_J_per_m2": 1.94, "rough_electron_barrier_at_the_opposite_face_eV": 1.73, "k_mesh": [6, 6, 1], "largest_force_eV_per_angstrom": 0.068, "relaxation_settled": true, "thickest_mixed_layer_angstrom": 0.0, "contact_atoms": 43, "contact_atoms_over_3.6_angstrom_from_the_semiconductors": 29, "structure_from_the_learned_potential": {"lattice_angstrom": [[6.291, 0.0, 0.0], [3.145, 5.448, 0.0], [2.164, 2.337, 35.807]], "species": ["Ni", "Ni", "Mo", "Ni", "Ni", "Mo", "Ni", "Ni", "Ni", "Ni", "Ga", "N", "Ga", "Ga", "N", "Ga", "Ga", "N", "N", "N", "Al", "Al", "Al", "Al", "N", "N", "N", "N", "Ga", "Ga", "Ga", "Ga", "N", "N", "N", "N", "Al", "Al", "Al", "Al", "N", "N", "N", "N", "Ga", "Ga", "Ga", "Ga", "N", "N", "N", "N", "Al", "Al", "Al", "Al", "N", "N", "N", "N", "Ga", "Ga", "Ga", "Ga", "N", "N", "N", "N", "Al", "Al", "Al", "Al", "N", "N", "N", "N", "Ni", "Ni", "Ni", "Mo", "Ni", "Ni", "Mo", "Ni", "Ni", "Ni", "Ni", "Mo", "Ni", "Ni", "Mo", "Ni", "Ni", "Ni", "Ni", "Mo", "Ni", "Ni", "Mo", "Ni", "Ni", "Ni", "Ni", "Mo", "Ni", "Ni", "Mo", "Ni", "Ni"], "cartesian_positions_angstrom": [[3.224, 0.504, -12.985], [8.49, 4.627, -12.788], [4.699, 4.235, -12.338], [6.876, 2.906, -12.258], [3.11, 2.474, -11.654], [5.298, 1.241, -11.376], [1.506, 0.668, -10.879], [6.76, 4.895, -10.787], [2.857, 4.474, -10.311], [4.98, 3.38, -10.069], [7.518, 2.763, -10.008], [4.854, 0.44, -9.743], [3.16, 3.652, -8.021], [4.736, 0.86, -7.863], [1.579, 2.722, -7.292], [1.569, 0.883, -8.067], [6.266, 3.658, -7.885], [4.7, 2.699, -7.301], [3.116, 0.018, -7.276], [3.191, 5.444, -7.256], [0.02, -0.004, -5.37], [7.87, 2.721, -5.385], [6.279, 5.456, -5.37], [4.712, 2.721, -5.375], [4.72, 0.903, -4.827], [6.289, 3.631, -4.829], [1.576, 0.914, -4.801], [3.146, 3.627, -4.814], [4.718, 0.908, -2.846], [6.291, 3.632, -2.846], [1.573, 0.908, -2.846], [3.145, 3.632, -2.846], [0.0, 0.0, -2.178], [7.864, 2.724, -2.178], [6.291, 5.448, -2.178], [4.718, 2.724, -2.178], [0.0, 0.0, -0.286], [7.864, 2.724, -0.286], [6.291, 5.448, -0.286], [4.718, 2.724, -0.286], [4.718, 0.908, 0.286], [6.291, 3.632, 0.286], [1.573, 0.908, 0.286], [3.145, 3.632, 0.286], [4.718, 0.908, 2.252], [6.291, 3.632, 2.252], [1.573, 0.908, 2.252], [3.145, 3.632, 2.252], [0.0, 0.0, 2.919], [7.864, 2.724, 2.919], [6.291, 5.448, 2.919], [4.718, 2.724, 2.919], [-0.001, -0.001, 4.806], [7.863, 2.726, 4.815], [6.294, 5.447, 4.81], [4.721, 2.726, 4.816], [4.72, 0.905, 5.392], [6.292, 3.637, 5.394], [1.571, 0.902, 5.384], [3.145, 3.636, 5.384], [1.57, 0.891, 7.338], [3.148, 3.638, 7.34], [4.722, 0.908, 7.356], [6.289, 3.647, 7.362], [1.576, 2.707, 7.972], [4.713, 2.727, 7.984], [3.144, 0.022, 8.046], [0.002, -0.001, 8.051], [1.582, 2.709, 9.836], [4.711, 2.73, 9.874], [3.174, 0.029, 9.96], [9.407, 5.428, 9.966], [6.296, 3.638, 10.289], [3.133, 3.599, 10.415], [4.735, 0.951, 10.484], [1.56, 0.898, 10.577], [6.611, 3.346, 12.059], [2.929, 3.134, 12.236], [4.998, 1.462, 12.344], [1.342, 1.206, 12.6], [6.566, 5.393, 13.192], [9.122, 5.07, 13.54], [4.902, 3.663, 13.699], [7.562, 3.304, 14.185], [3.295, 1.975, 14.367], [5.829, 1.631, 14.758], [1.671, 0.268, 15.028], [7.367, 5.358, 15.516], [3.237, 4.005, 15.714], [5.757, 3.638, 16.115], [1.636, 2.276, 16.386], [4.161, 1.954, 16.781], [6.289, 0.583, 17.01], [2.544, 0.203, 17.47], [7.837, 4.282, 17.742], [4.058, 3.954, 18.155], [6.219, 2.607, 18.347], [2.466, 2.224, 18.812], [4.632, 0.878, 19.013], [0.857, 0.544, 19.438], [6.143, 4.625, 19.676], [2.408, 4.248, 20.15], [4.534, 2.885, 20.387], [7.055, 2.551, 20.8], [2.923, 1.197, 21.01], [5.448, 0.843, 21.432], [4.487, 4.917, 21.691], [7.007, 4.581, 22.064], [2.869, 3.2, 22.372]]}, "structure_relaxed_in_r2scan": {"lattice_angstrom": [[6.291, 0.0, 0.0], [3.145, 5.448, 0.0], [2.193, 2.403, 35.804]], "species": ["Ni", "Ni", "Mo", "Ni", "Ni", "Mo", "Ni", "Ni", "Ni", "Ni", "Ga", "N", "Ga", "Ga", "N", "Ga", "Ga", "N", "N", "N", "Al", "Al", "Al", "Al", "N", "N", "N", "N", "Ga", "Ga", "Ga", "Ga", "N", "N", "N", "N", "Al", "Al", "Al", "Al", "N", "N", "N", "N", "Ga", "Ga", "Ga", "Ga", "N", "N", "N", "N", "Al", "Al", "Al", "Al", "N", "N", "N", "N", "Ga", "Ga", "Ga", "Ga", "N", "N", "N", "N", "Al", "Al", "Al", "Al", "N", "N", "N", "N", "Ni", "Ni", "Ni", "Mo", "Ni", "Ni", "Mo", "Ni", "Ni", "Ni", "Ni", "Mo", "Ni", "Ni", "Mo", "Ni", "Ni", "Ni", "Ni", "Mo", "Ni", "Ni", "Mo", "Ni", "Ni", "Ni", "Ni", "Mo", "Ni", "Ni", "Mo", "Ni", "Ni"], "cartesian_positions_angstrom": [[3.22, 0.428, -12.955], [8.48, 4.518, -12.773], [4.664, 4.173, -12.31], [6.813, 2.855, -12.247], [3.079, 2.402, -11.653], [5.253, 1.145, -11.419], [1.546, 0.538, -10.764], [6.772, 4.78, -10.731], [2.851, 4.402, -10.323], [4.956, 3.29, -10.059], [7.531, 2.647, -10.022], [4.852, 0.39, -9.738], [3.162, 3.686, -8.012], [4.74, 0.868, -7.879], [1.583, 2.758, -7.29], [1.571, 0.912, -8.079], [6.276, 3.689, -7.92], [4.711, 2.714, -7.319], [3.119, 0.037, -7.271], [3.197, 5.472, -7.244], [0.021, 0.014, -5.371], [7.868, 2.739, -5.389], [6.28, 5.469, -5.375], [4.716, 2.734, -5.388], [4.721, 0.918, -4.819], [6.287, 3.645, -4.823], [1.578, 0.931, -4.796], [3.152, 3.642, -4.812], [4.718, 0.908, -2.846], [6.291, 3.632, -2.846], [1.573, 0.908, -2.846], [3.145, 3.632, -2.846], [0.0, 0.0, -2.178], [7.864, 2.724, -2.178], [6.291, 5.448, -2.178], [4.718, 2.724, -2.178], [0.0, 0.0, -0.286], [7.864, 2.724, -0.286], [6.291, 5.448, -0.286], [4.718, 2.724, -0.286], [4.718, 0.908, 0.286], [6.291, 3.632, 0.286], [1.573, 0.908, 0.286], [3.145, 3.632, 0.286], [4.718, 0.908, 2.252], [6.291, 3.632, 2.252], [1.573, 0.908, 2.252], [3.145, 3.632, 2.252], [0.0, 0.0, 2.919], [7.864, 2.724, 2.919], [6.291, 5.448, 2.919], [4.718, 2.724, 2.919], [-0.004, -0.003, 4.808], [7.859, 2.723, 4.816], [6.291, 5.446, 4.811], [4.718, 2.724, 4.818], [4.718, 0.904, 5.387], [6.289, 3.636, 5.387], [1.569, 0.9, 5.378], [3.142, 3.633, 5.378], [1.564, 0.885, 7.335], [3.142, 3.632, 7.337], [4.717, 0.904, 7.354], [6.284, 3.644, 7.357], [1.57, 2.702, 7.963], [4.71, 2.724, 7.975], [3.139, 0.017, 8.035], [-0.003, -0.01, 8.039], [1.572, 2.697, 9.831], [4.705, 2.724, 9.868], [3.16, 0.023, 9.955], [9.394, 5.411, 9.958], [6.291, 3.632, 10.294], [3.123, 3.581, 10.412], [4.726, 0.944, 10.472], [1.542, 0.887, 10.564], [6.626, 3.375, 12.065], [2.936, 3.127, 12.238], [4.998, 1.442, 12.337], [1.33, 1.201, 12.57], [6.573, 5.399, 13.234], [9.161, 5.056, 13.558], [4.938, 3.643, 13.707], [7.565, 3.313, 14.182], [3.297, 1.989, 14.394], [5.836, 1.626, 14.778], [1.669, 0.271, 15.036], [7.37, 5.361, 15.552], [3.229, 4.016, 15.748], [5.765, 3.636, 16.132], [1.634, 2.281, 16.402], [4.16, 1.973, 16.796], [6.281, 0.582, 17.037], [2.556, 0.212, 17.477], [7.831, 4.274, 17.77], [4.055, 3.966, 18.178], [6.213, 2.618, 18.37], [2.477, 2.222, 18.822], [4.633, 0.879, 19.03], [0.865, 0.567, 19.453], [6.131, 4.629, 19.693], [2.433, 4.255, 20.161], [4.543, 2.874, 20.409], [7.065, 2.571, 20.826], [2.922, 1.217, 21.028], [5.476, 0.846, 21.434], [4.51, 4.91, 21.693], [7.027, 4.607, 22.061], [2.879, 3.196, 22.407]]}}, {"contact_face": "(111)", "contact_strains_percent": [3.4, -6.8], "area_angstrom2": 34.3, "formula": "Al16Ga17Mo9N34Ni28", "electron_barrier_eV": 2.36, "hole_barrier_eV": 1.82, "interface_energy_J_per_m2": 2.08, "rough_electron_barrier_at_the_opposite_face_eV": 1.95, "k_mesh": [6, 6, 1], "largest_force_eV_per_angstrom": 0.069, "relaxation_settled": true, "thickest_mixed_layer_angstrom": 0.4, "contact_atoms": 37, "contact_atoms_over_3.6_angstrom_from_the_semiconductors": 22, "structure_from_the_learned_potential": {"lattice_angstrom": [[6.291, 0.0, 0.0], [3.145, 5.448, 0.0], [1.479, 0.753, 34.266]], "species": ["Ni", "Mo", "Ni", "Ni", "Mo", "Ni", "Ni", "Ni", "Ni", "Ni", "Mo", "N", "Ga", "N", "Ga", "N", "Ga", "N", "N", "Ga", "Ga", "N", "Al", "Al", "Al", "Al", "N", "N", "N", "N", "Ga", "Ga", "Ga", "Ga", "N", "N", "N", "N", "Al", "Al", "Al", "Al", "N", "N", "N", "N", "Ga", "Ga", "Ga", "Ga", "N", "N", "N", "N", "Al", "Al", "Al", "Al", "N", "N", "N", "N", "Ga", "Ga", "Ga", "Ga", "N", "N", "N", "N", "Al", "Al", "Al", "Al", "N", "N", "N", "N", "Ni", "Ni", "Ni", "Mo", "Ni", "Ni", "Mo", "Ni", "Ni", "Ni", "Ni", "Mo", "Ni", "Ni", "Mo", "Ni", "Ni", "Ni", "Ni", "Mo", "Ni", "Ni", "Mo", "Ni", "Ni", "Ni"], "cartesian_positions_angstrom": [[9.631, 4.064, -13.879], [4.225, 1.698, -13.517], [4.187, -0.897, -13.264], [8.213, 2.228, -12.767], [2.001, -0.254, -12.368], [5.911, 2.756, -12.252], [5.987, 0.195, -12.098], [3.601, 3.438, -11.436], [4.1, 1.086, -11.126], [8.381, 1.59, -10.178], [7.414, 4.032, -10.687], [2.747, -0.1, -10.559], [6.065, 1.748, -10.123], [8.975, 3.352, -9.798], [1.572, 0.938, -7.893], [6.306, 5.451, -7.321], [3.115, 3.6, -7.905], [4.723, 2.737, -7.312], [0.004, -0.02, -7.301], [4.729, 0.912, -7.999], [6.322, 3.626, -8.015], [1.55, 2.73, -7.198], [0.002, -0.005, -5.382], [7.856, 2.726, -5.338], [6.299, 5.445, -5.39], [4.724, 2.727, -5.391], [4.721, 0.908, -4.829], [6.282, 3.638, -4.807], [1.576, 0.897, -4.816], [3.151, 3.63, -4.814], [4.718, 0.908, -2.846], [6.291, 3.632, -2.846], [1.573, 0.908, -2.846], [3.145, 3.632, -2.846], [0.0, 0.0, -2.178], [7.864, 2.724, -2.178], [6.291, 5.448, -2.178], [4.718, 2.724, -2.178], [0.0, 0.0, -0.286], [7.864, 2.724, -0.286], [6.291, 5.448, -0.286], [4.718, 2.724, -0.286], [4.718, 0.908, 0.286], [6.291, 3.632, 0.286], [1.573, 0.908, 0.286], [3.145, 3.632, 0.286], [4.718, 0.908, 2.252], [6.291, 3.632, 2.252], [1.573, 0.908, 2.252], [3.145, 3.632, 2.252], [0.0, 0.0, 2.919], [7.864, 2.724, 2.919], [6.291, 5.448, 2.919], [4.718, 2.724, 2.919], [0.002, 0.0, 4.808], [7.864, 2.725, 4.815], [6.289, 5.446, 4.812], [4.723, 2.727, 4.814], [4.718, 0.905, 5.379], [6.293, 3.634, 5.399], [1.571, 0.906, 5.393], [3.147, 3.634, 5.382], [4.712, 0.902, 7.33], [3.146, 3.635, 7.337], [1.568, 0.91, 7.359], [6.303, 3.636, 7.371], [4.715, 2.711, 7.985], [1.592, 2.724, 8.012], [6.274, 0.002, 8.024], [3.146, 0.016, 8.033], [4.711, 2.732, 9.86], [1.621, 2.724, 9.919], [9.429, 5.427, 9.92], [3.118, 0.012, 9.937], [6.307, 3.632, 10.293], [1.548, 0.909, 10.436], [3.184, 3.632, 10.459], [4.697, 0.912, 10.567], [6.194, 3.194, 12.055], [1.045, 0.872, 12.25], [3.77, 3.679, 12.323], [4.849, 1.249, 12.583], [7.956, 4.271, 13.168], [2.674, 1.918, 13.542], [5.631, 4.857, 13.683], [6.646, 2.364, 14.18], [3.36, 5.394, 14.361], [4.336, 3.04, 14.757], [4.216, 0.508, 15.022], [8.327, 3.569, 15.501], [1.942, 1.019, 15.703], [6.033, 4.102, 16.106], [5.938, 1.54, 16.38], [3.774, 4.635, 16.779], [3.653, 2.111, 17.012], [7.743, 5.166, 17.462], [7.628, 2.637, 17.729], [2.308, 0.284, 18.132], [5.366, 3.188, 18.338], [6.304, 0.794, 18.807], [3.095, 3.702, 19.032], [4.032, 1.315, 19.464], [7.086, 4.278, 19.668], [1.742, 1.91, 20.078]]}, "structure_relaxed_in_r2scan": {"lattice_angstrom": [[6.291, 0.0, 0.0], [3.145, 5.448, 0.0], [1.52, 0.788, 34.308]], "species": ["Ni", "Mo", "Ni", "Ni", "Mo", "Ni", "Ni", "Ni", "Ni", "Ni", "Mo", "N", "Ga", "N", "Ga", "N", "Ga", "N", "N", "Ga", "Ga", "N", "Al", "Al", "Al", "Al", "N", "N", "N", "N", "Ga", "Ga", "Ga", "Ga", "N", "N", "N", "N", "Al", "Al", "Al", "Al", "N", "N", "N", "N", "Ga", "Ga", "Ga", "Ga", "N", "N", "N", "N", "Al", "Al", "Al", "Al", "N", "N", "N", "N", "Ga", "Ga", "Ga", "Ga", "N", "N", "N", "N", "Al", "Al", "Al", "Al", "N", "N", "N", "N", "Ni", "Ni", "Ni", "Mo", "Ni", "Ni", "Mo", "Ni", "Ni", "Ni", "Ni", "Mo", "Ni", "Ni", "Mo", "Ni", "Ni", "Ni", "Ni", "Mo", "Ni", "Ni", "Mo", "Ni", "Ni", "Ni"], "cartesian_positions_angstrom": [[9.586, 4.017, -13.92], [4.194, 1.693, -13.561], [4.174, -0.9, -13.278], [8.169, 2.195, -12.81], [1.978, -0.305, -12.366], [5.864, 2.71, -12.208], [5.975, 0.165, -12.118], [3.538, 3.408, -11.468], [4.057, 1.063, -11.203], [8.342, 1.586, -10.213], [7.367, 4.008, -10.679], [2.727, -0.086, -10.583], [6.012, 1.669, -10.106], [8.938, 3.34, -9.816], [1.581, 0.946, -7.93], [6.313, 5.467, -7.315], [3.121, 3.602, -7.922], [4.737, 2.758, -7.312], [0.023, -0.022, -7.295], [4.747, 0.924, -7.969], [6.343, 3.648, -8.032], [1.562, 2.734, -7.197], [0.009, -0.004, -5.384], [7.86, 2.728, -5.344], [6.3, 5.452, -5.395], [4.728, 2.736, -5.395], [4.727, 0.914, -4.827], [6.288, 3.644, -4.802], [1.579, 0.902, -4.808], [3.154, 3.633, -4.804], [4.718, 0.908, -2.846], [6.291, 3.632, -2.846], [1.573, 0.908, -2.846], [3.145, 3.632, -2.846], [0.0, 0.0, -2.178], [7.864, 2.724, -2.178], [6.291, 5.448, -2.178], [4.718, 2.724, -2.178], [0.0, 0.0, -0.286], [7.864, 2.724, -0.286], [6.291, 5.448, -0.286], [4.718, 2.724, -0.286], [4.718, 0.908, 0.286], [6.291, 3.632, 0.286], [1.573, 0.908, 0.286], [3.145, 3.632, 0.286], [4.718, 0.908, 2.252], [6.291, 3.632, 2.252], [1.573, 0.908, 2.252], [3.145, 3.632, 2.252], [0.0, 0.0, 2.919], [7.864, 2.724, 2.919], [6.291, 5.448, 2.919], [4.718, 2.724, 2.919], [-0.002, 0.001, 4.808], [7.86, 2.724, 4.814], [6.285, 5.446, 4.811], [4.719, 2.726, 4.813], [4.713, 0.906, 5.376], [6.291, 3.635, 5.395], [1.568, 0.906, 5.39], [3.144, 3.634, 5.377], [4.703, 0.902, 7.328], [3.142, 3.635, 7.333], [1.56, 0.908, 7.356], [6.298, 3.637, 7.367], [4.712, 2.713, 7.978], [1.588, 2.723, 8.002], [6.265, 0.0, 8.013], [3.137, 0.015, 8.027], [4.703, 2.737, 9.855], [1.618, 2.722, 9.907], [9.409, 5.426, 9.911], [3.101, 0.01, 9.936], [6.306, 3.628, 10.298], [1.523, 0.909, 10.434], [3.177, 3.632, 10.452], [4.679, 0.918, 10.559], [6.217, 3.197, 12.061], [1.032, 0.873, 12.255], [3.75, 3.671, 12.323], [4.832, 1.265, 12.56], [7.959, 4.27, 13.216], [2.672, 1.874, 13.57], [5.62, 4.816, 13.691], [6.648, 2.375, 14.184], [3.366, 5.407, 14.39], [4.329, 3.034, 14.782], [4.214, 0.513, 15.033], [8.327, 3.573, 15.538], [1.945, 1.032, 15.747], [6.034, 4.105, 16.116], [5.94, 1.546, 16.396], [3.79, 4.641, 16.798], [3.65, 2.121, 17.047], [7.757, 5.16, 17.474], [7.622, 2.634, 17.755], [2.318, 0.3, 18.163], [5.377, 3.208, 18.35], [6.307, 0.789, 18.819], [3.102, 3.701, 19.051], [4.05, 1.312, 19.509], [7.097, 4.278, 19.711], [1.755, 1.901, 20.093]]}}], "notes_on_the_results": {"notes": ["the search could add or remove atoms at the chemical potentials given, as if from a reservoir, and the interface energy includes what that gained; had the two crystals been their only source, with pure elements left over or the alloy's proportions shifted, the same cells would give 2.10 J/m², or less if those elements reacted in turn"]}, "run_times": ["structure search with the learned potential PET-MAD, 2 runs (104 to 109 atoms): 361 to 471 s each on 16 vCPUs (AMD EPYC, Intel Xeon).", "r²SCAN relaxation in our DFT code, 2 runs (104 to 109 atoms): 225 to 229 s each on 16 vCPUs (AMD EPYC).", "r²SCAN single point in our DFT code (109 atoms): 1,624 s on 16 vCPUs (AMD EPYC).", "r²SCAN single point in our DFT code (104 atoms): 202 s on 16 vCPUs (Intel Xeon)."]}